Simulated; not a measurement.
{"property": "XPS core-level shifts at a defect", "host": "wurtzite AlN", "formula": "AlN", "space_group": "P6_3mc", "defect": "C on a site of N next to Si on a site of Al", "symbol": "C_N–Si_Al(0)", "charge": 0, "series": ["Core-level shifts of Si in wurtzite AlN", "Core-level shifts of C in wurtzite AlN", "Core-level shifts of the host's atoms around a guest on a site of N next to Si on a site of Al in wurtzite AlN"], "method": "Every value is calculated by DFT, and not measured, in the plane-wave PAW program VASP 6.6.1. The cell has 160 sites, on a lattice from r²SCAN in our DFT code, with one mean-value k-point, a cutoff of 410 eV and the PAW files Al_GW, C, N and Si_GW. The start is the lowest state of this charge in an earlier search of many sites, shapes and spins, in r²SCAN and HSE06. Its relaxation is in the meta-GGA r²SCAN, as a closed shell. That state's bonds, charges and core levels are used to choose at most three atoms, within 5.5 Å of the defect. On that structure, r²SCAN, the screened hybrid HSE06 and the GGA PBEsol give each one's binding energy as the difference of two total energies (ΔSCF), without and with a whole core hole. Its electron leaves the cell, the valence electrons relax, and the atoms and the other core electrons are held. The hole has no spin, and there is no spin–orbit coupling. Such an energy holds a constant of the PAW file, so only its shift is given, from a reference in the same supercell. Our own code aligns each cell with the perfect one by its far atoms' core levels, and takes out the potential of a charged defect's images, as Kumagai and Oba's point charges (Phys. Rev. B 89, 195205) in the crystal's calculated static permittivity. Bader charges are from critic2, with the smooth valence density summed in the whole density's basins, so they can differ from all-electron ones. The warm-ups start from neutral atoms' density, which in a charged cell draws a harmless warning from VASP's mixer (BRMIX).", "definitions": "A positive shift is to a higher binding energy. It's that between two peaks of one sample, with one Fermi level, in the limit of few defects. A defect that moves the Fermi level also moves all the peaks together, which isn't counted. A charged defect's own potential is counted, with no screening by free carriers or by a nearby defect of the other sign. The initial-state part is from the Kohn–Sham core level in the ground state, and the screening part is the rest, which is negative where the electrons screen the hole better than at the reference. The final state is the one that an SCF with a closed shell reached, and there are no satellites, widths or intensities. Few atoms lie beside a dilute defect, so a shift doesn't show that its peak could be seen. A small v is a vacancy.", "lab_check": "This method missed its lab check, whose mark was a mean miss of 25%. On 36 shifts of a host's atom with one or two known bonds changed, r²SCAN's mean miss was 0.63 eV, or 56% of the measured shifts' mean size (59% in HSE06 and 52% in PBEsol). Of the 34 that were measured at 0.3 eV or more, it gave 33 the right sign and 1 almost no shift, but it gave the smaller shift of Si–H in silicon the wrong sign. All are lines of O, C, Si, Ge or As, so no metal's line was checked, and none was measured at a lone defect in a bulk crystal. They are of the same bond at a surface, at an interface or in a film, where its strain, screening and charge differ. Our shift was too large in 13 of the 14 where our defect was charged (mostly O–H), and too small in 15 of the 22 where it was neutral. On 6 shifts between two forms of a guest, mostly in heavily doped or implanted samples, r²SCAN's mean miss was 2.55 eV (89%), with every sign right. Most of that miss is from two shifts in SiO₂ between forms of opposite charge, which it made about 2.5 times too large.", "known_error": "In our tests in r²SCAN, a cell about twice as large moved 35 shifts at 16 charged defects by a mean 0.02 eV (1.5% of their mean size) and at most 0.08, and 12 shifts at 6 neutral ones by a mean 0.04 eV (6%) and at most 0.15, at a deep defect in silicon. A cutoff of 600 eV with harder PAW files for the light elements moved 20 shifts by a mean 0.01 eV (0.7%). Like atoms' core levels in the perfect cells differ by up to 0.04 eV, and mostly by under 0.01, so a shift of under 0.1 eV means little. Searching 61 defects again, with three times the random moves, found a lower state at 7 of their 183 stable charges (4%).", "notes": ["In our tests on a few gas molecules, the frozen core of this PAW file for Si made Si 2p shifts about 10% larger than all-electron ΔSCF's in PySCF with bonds to F or Cl, and about 20% with bonds to O.", "In our tests on a few gas molecules, the frozen core of this PAW file for Al put two Al 2p shifts a mean 0.15 eV (12%) off all-electron ΔSCF's in PySCF."], "lines": [{"line": "Si 2p", "atom": "Si1", "which": "the defect's own Si", "neighbours_in_r²SCAN": "1 C at 1.78 Å and 3 N at 1.81 Å", "Bader_charge_in_r²SCAN_e": 2.94, "against": "the line of Si_Al(+1) in the same crystal", "shift_eV": {"r²SCAN": -1.38, "HSE06": -1.37, "PBEsol": -1.3}, "agreement_between_methods": "The three methods agree on the sign. They span 0.08 eV, or 6% of their mean size.", "parts_in_r²SCAN_eV": {"initial_state": -1.26, "screening": -0.12}, "alignment_and_images_included_in_r²SCAN_eV": -0.41, "reference_sites_in_r²SCAN": [{"neighbours": "4 N at 1.78 Å", "Bader_charge_e": 3.02}]}, {"line": "C 1s", "atom": "C2", "which": "the defect's own C", "neighbours_in_r²SCAN": "1 Si at 1.78 Å and 3 Al at 1.93 to 1.95 Å", "Bader_charge_in_r²SCAN_e": -2.9, "against": "the line of C_N(-1) in the same crystal", "shift_eV": {"r²SCAN": 1.26, "HSE06": 1.26, "PBEsol": 1.2}, "agreement_between_methods": "The three methods agree on the sign. They span 0.06 eV, or 5% of their mean size.", "parts_in_r²SCAN_eV": {"initial_state": 1.19, "screening": 0.07}, "alignment_and_images_included_in_r²SCAN_eV": 0.42, "reference_sites_in_r²SCAN": [{"neighbours": "4 Al at 1.89 to 1.91 Å", "Bader_charge_e": -2.94}]}, {"line": "Al 2p", "atom": "Al6", "which": "the Al whose bonds the defect changes most, or one of several such, which is on or near a site of its own, 1.9 Å from the nearest part of the defect", "neighbours_in_r²SCAN": "3 N at 1.90 to 1.91 Å and 1 C at 1.93 Å", "Bader_charge_in_r²SCAN_e": 2.37, "against": "the line of Al in the perfect crystal", "shift_eV": {"r²SCAN": -0.61, "HSE06": -0.6, "PBEsol": -0.56}, "agreement_between_methods": "The three methods agree on the sign. They span 0.05 eV, or 8% of their mean size.", "parts_in_r²SCAN_eV": {"initial_state": -0.49, "screening": -0.12}, "alignment_and_images_included_in_r²SCAN_eV": 0.01, "reference_sites_in_r²SCAN": [{"neighbours": "4 N at 1.89 to 1.90 Å", "Bader_charge_e": 2.4}]}], "structure_in_r²SCAN": {"shape": "One Si lies on a 4-fold site of Al, with 1 C at 1.78 Å and 3 N at 1.81 Å. One C lies on a 4-fold site of N, with 1 Si at 1.78 Å and 3 Al at 1.93 to 1.95 Å. Those two atoms are 1.78 Å apart.", "largest_force_eV_per_Å": 0.02, "triplet_above_the_closed_shell_at_this_structure_and_k_point_eV": 5.33, "nearest_and_most_shifted_atoms": {"columns": "atom, x, y and z (Å from the defect's middle), Bader charge (e), and initial-state shift (eV; Al 2p, C 1s, N 1s and Si 2p) from its own site in the perfect crystal, or for one of the defect's own atoms from its reference", "rows": ["Si1 0.000 -0.845 0.276 +2.94 -1.26", "C2 0.000 0.846 -0.276 -2.90 +1.19", "N3 -1.469 -1.737 -0.288 -2.38 +0.60", "N4 1.470 -1.737 -0.288 -2.38 +0.61", "N5 0.000 -0.895 2.085 -2.38 +0.52", "Al6 -1.565 1.830 0.277 +2.37 -0.49", "Al7 1.565 1.830 0.277 +2.37 -0.49", "Al8 0.000 0.930 -2.221 +2.37 -0.43", "Al9 0.000 0.950 2.691 +2.40 +0.20", "Al10 -1.564 -1.766 2.748 +2.40 +0.15", "Al11 1.564 -1.766 2.749 +2.40 +0.15", "Al12 1.531 -1.740 -2.233 +2.40 +0.16", "Al13 -1.531 -1.740 -2.233 +2.40 +0.16", "N14 1.578 1.848 2.190 -2.40 -0.15", "N15 -1.578 1.848 2.190 -2.40 -0.15", "Al16 -3.094 -0.833 0.266 +2.40 +0.21", "Al17 3.094 -0.833 0.266 +2.40 +0.21"]}, "references": {"C_N(-1)": "One C lies on a 4-fold site of N, with 4 Al at 1.89 to 1.91 Å.", "Si_Al(+1)": "One Si lies on a 4-fold site of Al, with 4 N at 1.78 Å."}, "primitive_cell_Å": ["3.1071 0.0000 0.0000", "-1.5536 2.6908 0.0000", "0.0000 0.0000 4.9789"], "supercell_matrix": [[-4, 0, 0], [1, -2, 2], [2, 5, 0]], "nearest_image_Å": 12.4}, "run_times": ["r²SCAN relaxation in VASP, with core levels and a triplet's single point, 3 runs (160 atoms): 310 to 406 s each on 16 vCPUs (AMD EPYC).", "r²SCAN relaxation of the perfect cell in VASP, with core levels (160 atoms): 205 s on 16 vCPUs (AMD EPYC).", "r²SCAN single point in VASP, and its Bader charges in critic2, 4 runs (160 atoms): 228 to 312 s each on 16 vCPUs (AMD EPYC, Intel Xeon).", "r²SCAN single points without a core hole and with each, in VASP, from a semilocal warm-up, 5 runs (160 atoms): 252 to 611 s each on 16 vCPUs (AMD EPYC, Intel Xeon).", "HSE06 single point without a core hole, in VASP, from a semilocal warm-up, 4 runs (160 atoms): 424 to 636 s each on 16 vCPUs (AMD EPYC, Intel Xeon).", "HSE06 single point with a core hole, in VASP, from a semilocal warm-up, 7 runs (160 atoms): 383 to 685 s each on 16 vCPUs (AMD EPYC).", "PBEsol single points without a core hole and with each, in VASP, from a semilocal warm-up, 5 runs (160 atoms): 89 to 519 s each on 16 vCPUs (AMD EPYC, Intel Xeon).", "PBEsol single point without a core hole, in VASP, from a semilocal warm-up (160 atoms): 59 s on 16 vCPUs (Intel Xeon)."]}